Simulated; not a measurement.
{"formula": "CaCoCH", "space_group": "P4/nmm", "property": "relaxed structure and formation energy", "method": {"name": "r²SCAN", "program": "dft", "known_error": "On compounds other than oxides and halides in our tests, it missed measured formation enthalpies by 0.06 eV per atom and volumes by 1.6% on average. Its competing phases and elements may have used any of our builds. Put on one zero, their energies agreed within 0.13 meV per atom in nine of ten, but about one magnetic run in fifty ended in another state."}, "notes": ["A learned potential took the relaxation's first steps, and DFT finished it. No distortion of lower symmetry was looked for, except any that an order of spins or orbitals brings, so the crystal may be unstable against one.", "The hull is built from a list of measured and predicted phases of these elements, in the same method. Most of those were relaxed by a learned potential and then loosely by DFT, which in a few left the potential's cell as it was.", "In our tests the cohesive energies of 22 transition metals missed by 0.4 eV per atom on average, and a compound carries its elements' errors in proportion.", "The states at the Fermi level are averaged over about 0.1 eV.", "The formation energy leaves out zero-point energy, which matters with so much hydrogen.", "Our list of phases has no other structure of this formula, so none was compared.", "r²SCAN puts the magnetic metals Cr, Fe and Co too low in energy beside many of their compounds, so this crystal's energy above the hull may be too high."], "values": {"formation_energy_eV_per_atom": -0.248, "energy_above_hull_meV_per_atom": 92, "cohesive_energy_eV_per_atom": 4.44, "band_gap_eV": 0.0, "states_at_fermi_level_per_eV_per_atom": 0.23, "unenhanced_sommerfeld_coefficient_mJ_per_K2_per_mol_of_atoms": 0.54, "density_g_per_cm3": 4.12, "volume_Å3_per_atom": 11.3, "magnetic_order": "none", "dimensions_of_bonding": 3, "is_polar": false, "nearest_neighbours_Å": {"Co–C": 1.94, "Ca–H": 2.19}, "neighbours": {"Ca": "4 H at 2.19 Å and 4 C at 2.89 Å [CaH₄C₄ square antiprism]", "Co": "4 C at 1.94 Å and 4 Co at 2.40 Å [CoC₄ tetrahedron, angles 103 to 123°]", "C": "4 Co at 1.94 Å and 4 Ca at 2.89 Å", "H": "4 Ca at 2.19 Å"}, "shortest_distances_of_other_pairs_Å": {"Ca–Co": 3.05, "Ca–Ca": 3.4}, "lowest_mixture_of_other_formulas": [{"formula": "CaH2", "space_group": "Pnma", "share_of_atoms": 0.375, "formation_energy_eV_per_atom": -0.673, "structure_is_from": "the Materials Project"}, {"formula": "Ca2C3", "space_group": "C2/m", "share_of_atoms": 0.312, "formation_energy_eV_per_atom": -0.28, "structure_is_from": "our own calculations"}, {"formula": "Co", "share_of_atoms": 0.25}, {"formula": "C", "share_of_atoms": 0.062}], "energy_above_that_mixture_meV_per_atom": 92}, "structure": {"origin_choice": 2, "cell": {"a": 3.396, "c": 7.837}, "sites": [["Ca", "2c", 0.25, 0.25, 0.3237], ["Co", "2a", 0.75, 0.25, 0], ["C", "2c", 0.25, 0.25, 0.8812], ["H", "2b", 0.75, 0.25, 0.5]], "relaxed_in": "r²SCAN", "before_relaxation": {"source": "a calculated one, made by putting other elements into a structure from the Materials Project or the Crystallography Open Database and relaxing it with the learned potential PET-OMat", "space_group": "P4/nmm", "origin_choice": 2, "cell": {"a": 3.426, "c": 7.851}, "sites": [["Ca", "2c", 0.25, 0.25, 0.3244], ["Co", "2a", 0.75, 0.25, 0], ["C", "2c", 0.25, 0.25, 0.8811], ["H", "2b", 0.75, 0.25, 0.5]]}}, "notes_on_the_results": {"notes": ["Through its 4 C and 4 H, Ca shares faces with 4 Ca, edges with 4 Ca and 4 Co, and corners with 4 Ca and 8 Co. Through its 4 C, Co shares edges with 4 Ca and 4 Co, and corners with 8 Ca and 4 Co (Co–C–Co 123°).", "The formation energy is relative to fcc Ca, ferromagnetic fcc Co (lower in r²SCAN than its usual form), graphite and H₂ molecules.", "No lower state came from starting with parallel or opposed spins.", "Its electrons could fill whole bands, but these overlap the next by at least 0.97 eV."]}, "run_times": {"relaxation_and_ground_state": ["The learned potential PET-OMat, first guess at the structure, which DFT may not use (8 atoms): 9 s on 4 vCPUs (AMD EPYC).", "r²SCAN single point, 9 runs: from 3 s (8 atoms, 384 k-points, light settings) to 9 s (16 atoms, 256 k-points, spin-polarised, light settings) on 4 vCPUs (AMD EPYC), summing to 49 s.", "r²SCAN single point, 2 runs (16 atoms, spin-polarised, light settings): 12 s (192 k-points) and 17 s (256 k-points) on 16 vCPUs (Intel Xeon).", "r²SCAN relaxation (8 atoms, 432 k-points, 6 steps): 6 s on 4 vCPUs (AMD EPYC).", "r²SCAN single point with band energies (8 atoms, 486 k-points, bands at 234 k-points): 8 s on 4 vCPUs (AMD EPYC).", "Together these used 13 vCPU-minutes."]}}